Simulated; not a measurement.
{"formula": "Sr3RhSn2", "space_group": "Pnma", "property": "electric field gradients and quadrupole couplings", "method": {"name": "r²SCAN", "program": "dft", "known_error": "In our tests on 74 crystals, 83 quadrupole couplings of various elements lay typically 10% from the measured ones, and within 25% four times in five, though small ones can be far off."}, "notes": ["The gradients are for atoms at rest. Vzz is the tensor's principal value of largest size. A coupling is the size of eQVzz/h, for the isotope's tabulated quadrupole moment Q (Stone, IAEA, INDC(NDS)-0833, 2021). A site's number counts its element's sites in the structure's order.", "Spin–orbit coupling is left out, which can move the gradients at and beside Sn. In our tests it moved some heavy elements' by next to nothing, and Bi's in Bi₂Se₃ by over half."], "caution": "Some of these results are doubtful; see the notes after them.", "structure": {"cell": {"a": 12.893, "b": 4.752, "c": 12.89}, "sites": [["Sr", "4c", 0.0664, 0.25, 0.1176], ["Sr", "4c", 0.2082, 0.25, 0.7983], ["Sr", "4c", 0.3924, 0.25, 0.0532], ["Rh", "4c", 0.1176, 0.25, 0.3584], ["Sn", "4c", 0.285, 0.25, 0.4855], ["Sn", "4c", 0.4612, 0.25, 0.8041]], "relaxed_in": "r²SCAN", "starting_structure": "a calculated one from the Alexandria database"}, "values": {"sites": {"Sr1": {"Vzz_1e21_V_per_m2": 3.26, "asymmetry": 0.98, "isotope": "87Sr", "quadrupole_coupling_size_MHz": 24.1, "highest_NQR_line_MHz": 3.68}, "Sr2": {"Vzz_1e21_V_per_m2": -4.46, "asymmetry": 0.3, "Vzz_axis": "towards a neighbouring Sn", "isotope": "87Sr", "quadrupole_coupling_size_MHz": 32.9, "highest_NQR_line_MHz": 5.45}, "Sr3": {"Vzz_1e21_V_per_m2": 6.65, "asymmetry": 0.7, "Vzz_axis": "at 71° to its shortest bond (to Rh)", "isotope": "87Sr", "quadrupole_coupling_size_MHz": 49.0, "highest_NQR_line_MHz": 7.84}, "Rh": {"Vzz_1e21_V_per_m2": 5.24, "asymmetry": 0.51}, "Sn1": {"Vzz_1e21_V_per_m2": 5.51, "asymmetry": 0.2}, "Sn2": {"Vzz_1e21_V_per_m2": 13.0, "asymmetry": 0.75}}}, "ground_state": {"method": "r²SCAN", "program": "dft", "energy_above_hull_meV_per_atom": 83, "magnetic_order": "none"}, "notes_on_the_results": {"notes": ["At Rh, Sn1 and Sn2, a coarser mesh of k-points may change the gradient by up to a quarter, or by 0.04 × 10²¹ V/m² where it is small.", "Where the asymmetry is near 1, Vzz's sign and axis say little."]}, "run_times": {"this_property": ["r²SCAN single point with electric field gradients, 2 runs (24 atoms): 27 s (108 k-points) and 80 s (264 k-points) on 16 vCPUs (Intel Xeon)."]}}